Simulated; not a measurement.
{"formula": "Ba3HfF10", "space_group": "Cmcm", "property": "point defect", "of": {"defect": "K on Ba's site", "site": ["Ba", "4c", 0, 0.1117, 0.25]}, "method": {"name": "HSE06 supercell at one k-point, with the atoms held where r²SCAN left them after a search in PBEsol, and corrected for its size", "program": "VASP 6.6.1, with our DFT code for the band gap and the permittivities, and pydefect 0.10.1 for the correction", "known_error": "Only two deep acceptors' levels were checked, which were 0.06 and 0.13 eV deeper than measured; it binds localised holes less deeply than our study in r²SCAN, by up to 2 eV in the widest gaps."}, "notes": ["Charges from +1 to −1 were calculated, in a supercell of 56 atoms whose images lie 10.6 Å apart. There, at one mean-value k-point, away from Γ, VASP relaxed nine defect structures with PBEsol, and then, with r²SCAN, the best at each charge that the defect held. A relaxation stops, often at its first step in the second functional, once it is predicted to gain under 4 meV more in the first or 8 meV in the second, and that gain is counted. One that runs out of steps may have up to 50 meV left. The size correction (after Kumagai and Oba) uses a static permittivity of 8.1 to 13.9 by axis. Of two sites it is on the one that is lowest at a charge of −1, by 0.11 eV in PBEsol. Its other charges were started only there, and on another site its levels may differ.", "Only the nearest neighbours are listed, so longer bonds may be left out.", "The remaining notes are on the crystal's structure and ground state.", "The gap of a halide in r²SCAN is typically 25 to 35% too narrow, by our tests."], "caution": "Some of these results are doubtful; see the notes after them.", "values": {"host_band_gap_eV": 8.95, "stable_charges": [0, -1], "further_charges_may_be_stable": true, "transition_levels": [{"charges": "0/-1", "above_valence_band_eV": 1.3, "below_conduction_band_eV": 7.65}]}, "structure": {"cell": {"a": 10.964, "b": 13.302, "c": 6.084}, "sites": [["Ba", "4c", 0, 0.1117, 0.25], ["Ba", "8g", 0.2133, 0.3884, 0.25], ["Hf", "4c", 0, 0.68, 0.25], ["F", "8e", 0.1387, 0, 0], ["F", "8f", 0, 0.3976, 0.0394], ["F", "8g", 0.1621, 0.5961, 0.25], ["F", "16h", 0.1165, 0.2315, 0.5412]], "relaxed_in": "r²SCAN", "starting_structure": "a guess, made by putting other elements into another crystal's structure, and relaxing or resizing it with learned potentials"}, "ground_state": {"method": "r²SCAN", "program": "our DFT code", "energy_above_hull_meV_per_atom": 4, "magnetic_order": "none"}, "notes_on_the_results": {"notes": ["VASP then ran HSE06 on two of the defect's structures and on the perfect cell, with the atoms held. Those are the states that were stable in r²SCAN or might become so, and the hybrid hasn't tested any other charge. The valence-band top is the perfect cell's highest level, moved by r²SCAN's step from its k-point to the true top, and the gap of 9.0 eV is HSE06's by our DFT code. These values leave out spin–orbit coupling, which hardly changes the ground state's gap.", "As the Fermi level rises through the gap, the defect's charge goes from 0 to −1. (0/−1) lies 1.30 eV above the valence-band top and 7.65 eV below the conduction-band bottom. No positive state was found to be stable in the gap (but no starting structure put a second hole into the first one's distortion).", "Counting from the valence-band top, the study from r²SCAN's energies, in the same gap, has (0/−1) at 2.57 eV. That study's energy at a charge of 0 isn't plain r²SCAN's, whose self-interaction tends to spread a carrier. The trapped hole's energy is taken from its orbital, as calculated in the same structure without that carrier.", "At a charge of −1, it has 8 F at 2.69 to 2.76 Å, where Ba had 8 F at 2.61 to 2.70 Å. At a charge of 0, with one unpaired electron and 97% of the atoms' spin on two F, it has 8 F at 2.63 to 2.80 Å, where Ba had 8 F at 2.61 to 2.70 Å, and one F atom has moved 1.1 Å towards the defect's site.", "With self-interaction taken out, the study in r²SCAN traps a hole 2.57 eV from the valence-band top, at a charge of 0. Methods can differ by half an eV or more on such a carrier, even on one structure.", "HSE06 often makes so wide a gap too narrow, by a few tenths of an eV or, in the widest, by over 2 eV, so levels may lie further from one edge or both than is given, and one just inside the true gap may be missed."]}, "run_times": {"this_property": ["Our DFT code, r²SCAN single point (28 atoms, 24 k-points): 13 s on 4 vCPUs (AMD EPYC).", "Our DFT code, HSE06 single point with band energies (28 atoms, 3×3×3 k-mesh, bands at 1 k-point): 2.8 min on 16 vCPUs (AMD EPYC).", "Our DFT code, r²SCAN single point with band energies (28 atoms, 54 k-points, bands at 4 k-points): 26 s on 4 vCPUs (AMD EPYC).", "Our DFT code, r²SCAN DFPT Γ-point phonons, permittivity and Born charges with their ground state (28 atoms, 24 k-points, further k-points of its own for the field's response): 64 s on 16 vCPUs (AMD EPYC).", "pydefect, finite-size charge corrections, 14 runs: 2 to 3 s each on 4 vCPUs (AMD EPYC), summing to 33 s.", "Its runs, timed or not, include those on the perfect crystal, and the semilocal search for the defect's structures."]}}